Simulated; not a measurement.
{"material": "amorphous In₁₁Se₈₉", "family": "selector and phase-change alloys", "design": {"base": "Se", "second": "In", "second_percent": 11, "third": null, "third_percent": 0, "fourth": null, "fourth_percent": 0}, "nominal_atomic_percent": {"In": 11.0, "Se": 89.0}, "method": "One cell of this glass, which learned potentials quenched from the melt and DFT then relaxed. One cell's values scatter about the glass's. The melts were cooled under a load, which was chosen to bring six trial glasses near their measured densities. So fast a quench leaves more disorder than a real glass has, and the composition may really crystallise or unmix. VASP then calculated the cells in r²SCAN+rVV10 at one k-point, without spin. A cell counts as relaxed if no force is over 0.15 eV/Å. A learned potential proposes how the ions follow a strain or a field, and directions in which it slides are pinned. That can leave one cell's modulus a fifth too high. The moduli are Voigt's averages, an upper bound. Neighbours are counted within 0.4 Å of the sum of their covalent radii but not across four-membered rings, and their means are over the atoms. The mean bond length averages each kind of bond's median. The formation energy is from the elements' crystals and molecules, whose runs had their own cutoff and k-meshes, with no correction. The electrons' responses are plain r²SCAN's. The spectrum is of independent electrons on a finer mesh, with the empty bands raised by HSE06's shift. Tauc's line is fitted where α is 100,000 to 400,000 per cm. The index is at 1550 nm, from that spectrum alone. The index leaves out the defects' absorption, below the Tauc gap or under 0.25 eV in r²SCAN. A nearly gapless cell's index can be a fifth from the others'.", "check_against_measurements": {"summary": "Against measurements on chalcogenide films and glasses, this method's mean error, and its root-mean-square error in a change, were: density 3% low and 4% (32 cases, and 1 with no value); Young's modulus 14% low and 20% (32 cases); index 7% high and 11% (18 cases); dielectric constant κ 4% high and 24% (8 cases, and 2 with no value); Tauc gap 22% low and 29% (27 cases). Over amorphous materials of all sorts, they were 1% high and 2% for 50 bond lengths, and 1% high and 13% for 53 coordination numbers. Between like materials the Tauc gap did no better than predicting no change. There were too few cases to judge dielectric constant κ. No formation energy or thermal conductivity was compared.", "properties": {"density": {"bar": "met", "least_change_taken_as_resolved": "10%"}, "Young's modulus": {"bar": "missed, with an error in a change of 20%, against a bar of 13% and 44% for predicting no change", "least_change_taken_as_resolved": "22%"}, "refractive index": {"bar": "missed, with an error in a change of 11%, against a bar of 3.5% and 22% for predicting no change", "least_change_taken_as_resolved": "13%"}, "mean bond length": {"bar": "missed, with an error in a change of 2.7% among films, against a bar of 2% and 22% for predicting no change", "least_change_taken_as_resolved": "4%"}, "mean coordination number": {"bar": "missed, with an error in a change of 13% (15% among films), against a bar of 10% and 69% for predicting no change", "least_change_taken_as_resolved": "17%"}}, "failed": {"Tauc gap, between like materials": "an error in a change of 29%, against a bar of 9% and 24% for predicting no change"}}, "atoms_in_the_cell": {"In": 10, "Se": 87}, "density_g_per_cm3": 4.579, "youngs_modulus_gpa": 14.833, "mean_coordination": 2.392, "mean_bond_length_angstrom": 2.481, "formation_energy_ev_per_atom": -0.057, "bulk_modulus_gpa": 13.667, "shear_modulus_gpa": 5.622, "failures": [], "structure_from_the_learned_potential": {"cubic_cell_side_angstrom": 14.187, "positions_angstrom": {"In": [[11.18, 13.384, 0.618], [12.35, 14.106, 4.464], [4.513, 13.445, 13.647], [12.917, 2.831, 12.532], [3.265, 2.708, 12.994], [3.695, 0.598, 10.16], [5.266, 2.812, 4.261], [1.01, 0.107, 1.153], [6.578, 1.566, 12.075], [0.389, 3.277, 3.023]], "Se": [[13.951, 3.411, 7.17], [7.43, 6.609, 12.83], [7.273, 10.653, 5.943], [0.926, 9.976, 5.91], [6.682, 8.785, 13.434], [12.983, 12.733, 6.65], [6.019, 11.641, 0.634], [7.342, 11.71, 3.902], [7.886, 3.0, 4.409], [5.05, 5.688, 8.942], [12.737, 1.286, 0.412], [2.049, 4.712, 4.481], [12.918, 8.949, 0.235], [5.185, 6.572, 5.599], [8.75, 10.38, 9.103], [2.701, 1.524, 5.836], [12.676, 3.762, 5.198], [9.257, 8.757, 10.733], [9.263, 13.92, 6.049], [11.306, 7.863, 9.96], [4.064, 5.359, 13.187], [11.64, 2.415, 10.289], [12.571, 6.375, 2.964], [3.265, 13.146, 8.189], [14.006, 0.271, 9.878], [1.563, 10.377, 9.306], [1.981, 10.848, 0.661], [8.087, 11.826, 13.757], [12.358, 0.192, 8.205], [5.27, 7.708, 7.794], [10.102, 9.219, 2.118], [11.154, 4.749, 13.004], [12.955, 9.042, 11.09], [5.138, 8.344, 4.146], [8.326, 6.096, 3.473], [8.048, 8.209, 2.449], [11.138, 12.653, 10.938], [2.136, 2.44, 1.206], [1.381, 1.998, 9.428], [10.746, 7.751, 5.833], [4.541, 2.687, 6.782], [1.721, 6.875, 9.282], [8.606, 14.077, 0.211], [8.663, 7.537, 6.824], [14.034, 6.928, 7.921], [2.903, 5.045, 8.248], [4.977, 10.564, 6.517], [9.685, 4.101, 7.533], [11.016, 12.49, 3.005], [7.629, 2.856, 7.492], [14.142, 7.737, 2.009], [4.859, 2.936, 10.682], [5.001, 11.619, 8.617], [9.074, 1.565, 12.591], [10.895, 7.91, 0.252], [8.901, 12.426, 10.269], [3.834, 13.765, 5.238], [4.009, 4.818, 3.192], [5.377, 1.675, 0.208], [6.292, 5.218, 0.134], [12.922, 4.932, 8.611], [0.495, 0.69, 3.727], [8.304, 0.673, 8.002], [11.411, 10.024, 6.434], [12.545, 4.35, 1.76], [2.899, 8.335, 3.322], [0.793, 6.078, 12.87], [5.642, 9.369, 11.423], [8.507, 2.734, 2.153], [3.441, 8.645, 11.824], [11.195, 11.509, 12.988], [1.662, 7.846, 5.227], [2.221, 10.609, 11.606], [4.811, 0.403, 3.216], [9.015, 6.022, 8.653], [0.086, 12.108, 0.067], [2.282, 6.076, 0.477], [13.027, 10.185, 4.784], [13.506, 10.828, 9.643], [8.829, 4.971, 1.421], [2.323, 0.181, 12.419], [5.789, 13.401, 11.223], [0.996, 3.937, 11.726], [3.156, 12.578, 1.797], [11.044, 2.032, 5.277], [7.473, 14.014, 4.445], [9.965, 3.86, 11.161]]}}, "structure_relaxed_by_dft": {"cubic_cell_side_angstrom": 14.273, "positions_angstrom": {"In": [[11.277, 13.417, 0.62], [12.343, 14.238, 4.488], [4.351, 13.318, 13.668], [12.985, 2.925, 12.567], [3.259, 2.63, 13.06], [3.606, 0.441, 10.221], [5.164, 2.744, 4.464], [0.946, 0.149, 1.112], [6.534, 1.365, 12.131], [0.453, 3.234, 3.071]], "Se": [[13.996, 3.478, 6.999], [7.496, 6.494, 12.811], [7.434, 10.472, 5.87], [0.988, 9.957, 6.018], [7.018, 8.773, 13.24], [13.099, 12.996, 6.738], [6.027, 11.764, 0.735], [7.555, 11.784, 3.971], [7.756, 2.979, 4.475], [5.012, 5.712, 8.948], [12.776, 1.3, 0.324], [2.09, 4.617, 4.591], [13.052, 8.691, 14.199], [5.236, 6.624, 5.697], [8.958, 10.354, 9.117], [2.554, 1.173, 6.189], [12.655, 3.83, 5.076], [9.703, 8.848, 10.786], [9.246, 14.003, 6.304], [11.751, 8.155, 9.828], [4.064, 5.366, 13.28], [11.606, 2.566, 10.334], [12.682, 6.309, 2.806], [3.337, 13.028, 8.004], [13.981, 0.384, 9.959], [1.981, 11.057, 9.871], [1.515, 10.842, 1.102], [8.081, 12.106, 13.954], [12.335, 0.329, 8.27], [5.292, 7.773, 7.873], [10.113, 9.476, 1.898], [11.2, 4.817, 13.098], [13.395, 9.283, 11.041], [5.162, 8.321, 4.144], [8.528, 6.554, 3.518], [8.054, 8.445, 2.168], [11.13, 12.758, 10.983], [2.207, 2.416, 1.23], [1.424, 1.89, 9.33], [10.864, 7.973, 5.936], [4.408, 2.381, 6.963], [1.627, 7.049, 9.308], [8.654, 0.067, 0.411], [8.836, 7.628, 7.008], [14.079, 7.009, 7.874], [2.795, 5.187, 8.351], [5.132, 10.46, 6.358], [9.754, 4.143, 7.588], [11.051, 12.563, 3.033], [7.684, 2.93, 7.566], [14.244, 7.708, 1.905], [4.828, 2.796, 10.734], [5.302, 11.82, 8.338], [9.046, 1.479, 12.759], [10.933, 7.953, 0.185], [8.917, 12.41, 10.293], [3.615, 13.601, 5.097], [4.039, 4.743, 3.266], [5.317, 1.442, 0.173], [6.189, 5.306, 0.076], [13.038, 4.944, 8.531], [0.444, 0.632, 3.71], [8.289, 0.75, 8.2], [11.611, 10.231, 6.568], [12.794, 4.271, 1.607], [2.898, 8.278, 3.296], [0.998, 6.122, 12.708], [5.842, 9.351, 11.299], [7.835, 3.191, 2.101], [3.667, 8.65, 11.826], [11.123, 11.592, 13.025], [1.632, 7.837, 5.194], [2.464, 10.595, 12.241], [4.682, 0.384, 3.278], [9.246, 6.076, 8.811], [14.165, 12.226, 0.112], [2.171, 6.195, 0.437], [13.206, 10.371, 4.881], [13.938, 11.385, 10.047], [9.405, 4.958, 2.057], [2.174, 0.115, 12.469], [5.674, 13.293, 11.24], [1.033, 3.889, 11.728], [3.01, 12.501, 1.82], [11.038, 2.127, 5.158], [7.403, 14.005, 4.774], [9.987, 4.004, 11.253]]}}, "run_times": ["melt and quench on a learned NEP in LAMMPS, and an anneal on PET-MAD-S 1.6, 6 runs (97 to 104 atoms): 1,015 to 1,123 s each on 4 vCPUs (AMD EPYC).", "r²SCAN+rVV10 relaxation in VASP, 6 runs (97 to 104 atoms): 971 to 2,190 s each on 16 vCPUs (AMD EPYC, Intel Xeon).", "r²SCAN response to a field in VASP, with no result, 2 runs: 74 to 134 s each on 16 vCPUs (AMD EPYC, Intel Xeon).", "r²SCAN+rVV10 elastic constants in VASP, with no result: 341 s on 16 vCPUs (AMD EPYC).", "HSE06 levels in VASP, 4 runs (97 to 104 atoms): 189 to 237 s each on 16 vCPUs (AMD EPYC, Intel Xeon).", "r²SCAN optical spectrum in VASP, 4 runs (97 to 104 atoms): 436 to 1,015 s each on 16 vCPUs (AMD EPYC).", "r²SCAN response to a field in VASP, 2 runs (98 to 103 atoms): 1,283 to 1,365 s each on 16 vCPUs (Intel Xeon).", "r²SCAN+rVV10 force constants in VASP, 2 runs (98 to 103 atoms): 566 to 1,127 s each on 16 vCPUs (AMD EPYC, Intel Xeon).", "r²SCAN+rVV10 elastic constants in VASP, 5 runs (97 to 103 atoms): 998 to 1,282 s each on 16 vCPUs (AMD EPYC, Intel Xeon)."]}